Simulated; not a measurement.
{"formula": "YSc3Ga2", "space_group": "Pmc2_1", "property": "Bader charges", "method": {"name": "r²SCAN, with Bader's analysis of the density", "program": "our DFT code", "known_error": "In our tests on over 100 crystals, our DFT code's and VASP's mean charges of an element differed by 0.01 e in the median, and by about 0.3 e at most, in perchlorates, where our DFT code's match a calculation with all the electrons."}, "notes": ["Sites are numbered by element in the order of the structure's list, and are given only where an element's atoms differ by 0.05 e or more.", "A Bader charge is not an oxidation state: in a salt it's usually smaller, and in an alloy it also counts how the atoms share the space.", "Our own script averages the atoms' charges, and gives any maximum of the density on a bond between two like atoms of a non-metal or metalloid to those atoms.", "Electrons between the atoms, as in an electride, count as an atom's unless the density has a maximum there.", "The remaining notes are on the crystal's structure and ground state.", "r²SCAN can give a metal moments that are too large, or that the real one lacks, and can choose the wrong order."], "caution": "The crystal's structure or ground state is in some doubt; see the notes after the results.", "structure": {"cell": {"a": 4.175, "b": 8.719, "c": 7.494}, "sites": [["Y", "2a", 0, 0.0844, 0], ["Sc", "2a", 0, 0.3205, 0.3928], ["Sc", "2b", 0.5, 0.1918, 0.6697], ["Sc", "2b", 0.5, 0.4201, 0.0616], ["Ga", "2a", 0, 0.384, 0.7695], ["Ga", "2b", 0.5, 0.1219, 0.2927]], "relaxed_in": "r²SCAN", "starting_structure": "a calculated one from the Alexandria database"}, "values": {"mean_charges_e": {"Y": 1.45, "Sc": 1.26, "Ga": -2.61}, "charges_of_unlike_sites_e": {"Sc1": 1.25, "Sc2": 1.2, "Sc3": 1.33}, "mean_basin_volumes_Å3": {"Y": 18.5, "Sc": 14.8, "Ga": 36.7}}, "ground_state": {"method": "r²SCAN", "program": "our DFT code", "energy_above_hull_meV_per_atom": 30, "magnetic_order": "ferromagnetic"}, "notes_on_the_results": {"notes": ["The remaining notes are on the crystal's structure and ground state.", "The crystal's relaxation moved far from the starting structure."]}, "run_times": {"this_property": ["Our DFT code, r²SCAN single point with Bader charges (12 atoms, 320 k-points, spin-polarised): 76 s on 16 vCPUs (Intel Xeon)."]}}